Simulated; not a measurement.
{"formula": "NiPNO5", "space_group": "Pmn2_1", "property": "lattice thermal conductivity", "of": {"temperature_K": 300}, "method": {"name": "the phonons' Boltzmann equation by relaxation times, with three-phonon and isotope scattering but none by spins, and wave-like tunnelling between branches, on forces from r²SCAN+U+rVV10", "program": "The DFT code and phono3py 4.13, with our own scripts for the force constants", "known_error": "In our tests near 300 K, some in PBEsol, crystals that were too anharmonic for this method or had imaginary modes came out at 0.3 to 4 times the measured value."}, "notes": ["The crystal is taken as perfectly ordered, and any mixing of its elements on one kind of site, as in a solid solution, would usually lower the conductivity, and greatly if their masses differ widely.", "An element's sites are numbered in the order in which the structure lists them.", "Wavevectors q are in the reciprocal axes of the conventional cell.", "The remaining notes are on the crystal's structure and ground state.", "In our tests on oxides of divalent Mn or Ni, the gap in r²SCAN with a U was mostly too narrow, by up to 1.8 eV.", "r²SCAN+U+rVV10 can choose the wrong magnetic order, or give one to a crystal that really has none."], "caution": "Some of these results are doubtful; see the notes after them.", "values": {"conductivity_W_per_m_K": null}, "structure": {"cell": {"a": 6.095, "b": 6.977, "c": 5.201}, "sites": [["Ni", "2a", 0, 0.1544, 0], ["P", "2a", 0, 0.88, 0.4922], ["N", "2a", 0, 0.6972, 0.9879], ["O", "2a", 0, 0.0742, 0.3617], ["O", "2a", 0, 0.5656, 0.8687], ["O", "2a", 0, 0.9197, 0.794], ["O", "4b", 0.2042, 0.758, 0.4404]], "relaxed_in": "r²SCAN+U+rVV10 (U = 2.4 eV on Ni)", "starting_structure": "a calculated one from the Alexandria database"}, "ground_state": {"method": "r²SCAN+U+rVV10", "program": "dft", "energy_above_hull_meV_per_atom": 230, "magnetic_order": "antiferromagnetic"}, "notes_on_the_results": {"notes": ["The conductivity isn't settled, since the fitted force constants give imaginary phonons, among them one of 22i cm⁻¹ at q = (0, 1/3, 0) (in the Brillouin zone of Pmn2_1), moving the atoms mostly along a, with 44% of its kinetic energy on O (18% on O4 and 11% on O1), 33% on Ni and 18% on P, so the crystal may be unstable at 0 K in this method, though the error from the fit or the k-points can be as large in a soft mode.", "With the imaginary modes simply left out, phono3py gives 0.99 W/(m K) at 300 K, as a mean over directions, with principal values from 0.65 to 1.4. That is by relaxation times and tunnelling, and without four-phonon scattering. It may be far off, and counts as no value. In our test in DFT, five real crystals with modes of up to 110i cm⁻¹ came out at 0.3 to 1.9 times their measured conductivities.", "The forces are those of the antiferromagnetic state that was calculated, at 0 K. Its spins or orbitals then have less symmetry than the crystal, so the fit averages the force constants over their domains, and misses the harmonic forces by 2.0%. Heat that the spins carry is left out, and so is their scattering of phonons. That scattering would lower the lattice's part, above all where the spins are disordered. In our test at 300 K, MnF₂, MnO and MnTe, and NiO and Fe₂O₃ with a U, came out at 0.7 to 1.4 times their measured conductivities, but Cr₂O₃ at 3.4 times.", "Its harmonic spectrum, by frozen waves, leaves it unsettled whether any mode is imaginary. The lowest came out at 9i cm⁻¹ at q = (0, 1/2, 0)."]}, "run_times": {"this_property": ["Drawing of randomly displaced supercells: 2 s on 4 vCPUs (AMD EPYC).", "r²SCAN+U+rVV10 single point, 50 runs (spin-polarised): from 46 s (128 atoms, 4 k-points) to 8.3 min (160 atoms, 4 k-points) on 16 vCPUs (AMD EPYC), summing to 82 min.", "PBEsol+U single point, 2 runs (32 atoms, 24 k-points, spin-polarised): 25 to 47 s each on 4 vCPUs (Intel Xeon).", "PBEsol+U search for the lowest filling of the orbitals (32 atoms, 8 k-points, spin-polarised, light settings): 72 s on 4 vCPUs (Intel Xeon).", "PBEsol+U relaxation, 3 runs (32 atoms, spin-polarised): from 14 s (24 k-points, 2 steps) to 49 s (24 k-points, 15 steps) on 16 vCPUs (AMD EPYC), summing to 90 s.", "PBEsol+U single point with band energies, 3 runs (32 atoms, 80 k-points, spin-polarised): from 27 s (bands at 15 k-points) to 59 s (bands at 77 k-points) on 16 vCPUs (AMD EPYC), summing to 1.9 min.", "PBEsol+U DFPT permittivity and Born charges with their ground state (32 atoms, 36 k-points, further k-points of its own for the field's response, spin-polarised): 80 s on 16 vCPUs (AMD EPYC).", "phono3py, harmonic phonons, after a fit of force constants to given forces (16 atoms, 441 q-points): 3.0 min on 16 vCPUs (AMD EPYC).", "phono3py, phonon Boltzmann transport by relaxation times with three-phonon scattering, after a fit of force constants to given forces (16 atoms, 441 q-points): 4.4 min on 16 vCPUs (AMD EPYC).", "Together these used 25 vCPU-hours."]}}